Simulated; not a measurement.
{"material": "amorphous SiO₂/largely crystalline HfO₂ with an oxide layer of 75% V and 25% Be", "family": "dipole layers between amorphous silica and largely crystalline hafnia", "design": {"dopant": "Be", "codopant": "V", "share": 75}, "added_cations_1e14_per_cm2": {"Be": 1.81, "V": 5.44}, "method": "Learned potentials made this structure. NEP89 quenched the two films, and PET-MAD relaxed them, and then, with every mass set to 25 u, melted the middle of the stack at 5000 K, held it at 3200 K for 4.5 ps, cooled it to 1400 K in 9 ps and then to 100 K, and relaxed it. r²SCAN at 500 eV (PAW, Γ point, dipole correction) then relaxed it for up to 12 steps, towards 0.12 eV/Å. Atoms tagged 0 stayed where the potentials put them, and those tagged 2 moved as one body. The undoped stacks' and crystalline oxides' values were calculated beforehand in the DFT code, with the same PAW files. A threshold shift is the vacuum step of a blank, which is the same stack with a layer of HfO₂, less this stack's.", "check_against_measurements": "This method missed its check: for six elements, differences between mean shifts were 0.32 V off, where 0.25 was allowed and predicting no change gives 0.44. That supports a large change's direction, and not its size. The other quantities are unchecked. No measured shift was compared for Be. No measured shift was compared for V.", "limits": "There is no silicon channel, gate metal or fixed charge, and the layer was put at the interface by hand. The potentials have no explicit long-range electrostatics. PET-MAD's energies favour large dipoles more than r²SCAN's do, so it probably exaggerates differences between layers. The slab's free faces can set its gap. The melt's height is fixed by an assumed volume for each oxide, which the added thickness mostly repeats.", "note": "This is one small glass. Its step scatters from glass to glass by 0.6 to 1.2 V, depending on the layer, so only the mean of many is a prediction. A state's shares are as the DFT code divides it among the atoms, and another division would give other shares.", "zero_of_the_shifts": "The blank only adds HfO₂ to HfO₂, which should shift nothing, yet its vacuum step lies 0.26 ± 0.05 V from that of the stack with no layer, for an unknown cause. So the zero of these shifts is unsure by about that much, and those from the blank were mostly more negative than the measured ones.", "threshold_shift_of_all_cells_V": {"mean": 0.0, "standard_error": 0.072, "cells": 127, "mean_from_the_stack_with_no_layer": 0.265}, "r2SCAN": {"vacuum_step_hafnia_less_silica_eV": -2.722, "slab_gap_eV": 1.223, "highest_filled_state_shares": {"O": 0.94, "Si": 0.03, "Hf": 0.0, "V": 0.0, "Be": 0.02}, "lowest_empty_state_shares": {"O": 0.23, "Si": 0.0, "Hf": 0.03, "V": 0.73, "Be": 0.0}, "threshold_shift_V": 0.794, "largest_force_left_eV_per_angstrom": 0.106, "dopants": {"Be": {"effective_coordination_number": 2.48, "oxygen_bond_angstrom": 1.506, "share_of_its_oxygens_on_Si": 0.8, "share_of_its_oxygens_on_Hf": 0.0}, "V": {"effective_coordination_number": 3.95, "oxygen_bond_angstrom": 1.729, "share_of_its_oxygens_on_Si": 0.29, "share_of_its_oxygens_on_Hf": 0.58}}, "Si_O_Si_bridges": 40, "oxygens_on_one_Si": 16, "O_O_bonds": 0}, "structure_from_the_learned_potentials": {"cell_angstrom": [10.5, 10.5, 29.0], "elements": "O O O O Si O O Si Si Si O O Si O O O O Si Si O O O O O Si Si O Si O O O O O Si Si Si O Si Si Si Si O O O O O O Si O O O O O O O O O O Si Si Si O O Si O O Si O O O Si O O O O O Hf O O Hf O O O O Hf O O O O O O O Hf O Hf O Hf O O Hf O O Hf Hf Hf Hf O Hf Hf O O Hf O O Hf O O O O O O Hf Hf O Hf O O O O O Hf Hf Hf O O Hf O Hf O O Hf O O O V Be O O O V Be V O O O V O O O O O O V O O O O V O", "tags": "1011010000011000100100010110010101111111100011011001010111101110100100012111122221221221111122111222111211122112121221212111211212122222122112221111111111111111111111111", "positions_angstrom": [[4.112, 5.42, 12.103], [8.428, 9.501, 7.201], [1.126, 2.636, 9.483], [2.319, 5.8, 10.067], [6.46, 1.243, 5.724], [5.83, 9.739, 14.576], [7.334, 5.438, 5.441], [0.918, 10.482, 6.238], [5.293, 10.36, 7.969], [8.407, 6.592, 5.9], [3.147, 2.494, 5.807], [1.176, 3.055, 14.658], [5.877, 8.467, 13.485], [2.041, 4.934, 5.778], [6.105, 4.55, 7.691], [6.341, 0.931, 7.317], [5.105, 10.306, 9.598], [0.314, 2.493, 8.051], [7.405, 8.448, 7.896], [3.564, 10.321, 11.892], [0.814, 1.424, 6.961], [8.409, 8.034, 5.069], [5.873, 8.886, 7.508], [4.926, 5.339, 9.748], [0.693, 5.272, 6.645], [6.202, 2.407, 10.691], [9.938, 1.564, 13.829], [3.574, 0.929, 5.853], [9.287, 2.164, 8.444], [5.172, 2.714, 9.458], [3.861, 0.274, 7.328], [5.581, 1.329, 11.722], [2.281, 0.068, 5.34], [0.591, 9.558, 9.025], [2.8, 6.229, 11.563], [10.48, 5.521, 11.889], [7.98, 5.86, 15.097], [0.984, 6.471, 9.436], [8.973, 1.205, 9.716], [7.01, 2.406, 16.947], [5.029, 10.396, 11.224], [7.872, 6.982, 7.392], [10.147, 10.115, 5.29], [5.003, 0.852, 5.054], [7.279, 7.762, 13.582], [0.845, 8.086, 9.674], [0.218, 3.897, 7.31], [1.085, 1.751, 13.68], [1.053, 9.286, 12.324], [9.927, 5.966, 5.874], [1.153, 6.205, 7.873], [6.475, 6.558, 11.396], [7.592, 0.254, 5.064], [5.865, 9.091, 11.882], [3.555, 4.084, 7.818], [7.432, 1.535, 10.062], [1.447, 6.083, 12.461], [0.179, 3.928, 11.75], [0.601, 2.552, 11.05], [6.264, 4.364, 6.059], [5.53, 5.302, 11.247], [9.649, 10.242, 9.358], [10.237, 5.935, 10.305], [4.898, 4.13, 8.732], [9.764, 1.66, 11.03], [6.743, 2.852, 5.61], [3.355, 4.049, 6.192], [7.76, 2.876, 15.638], [0.94, 9.397, 7.442], [4.732, 4.597, 5.504], [8.635, 9.6, 5.592], [7.382, 8.43, 9.511], [4.622, 9.55, 22.13], [0.757, 7.795, 20.008], [8.541, 9.468, 18.487], [8.056, 10.381, 15.938], [9.8, 2.668, 15.422], [7.391, 0.803, 23.89], [2.093, 9.548, 21.924], [0.851, 2.55, 23.512], [7.391, 7.806, 23.902], [5.791, 4.263, 20.288], [7.391, 4.298, 23.896], [4.948, 4.304, 23.938], [1.659, 10.408, 16.256], [4.948, 7.798, 23.941], [4.626, 2.552, 22.125], [8.365, 6.318, 18.069], [8.528, 0.867, 20.282], [8.355, 4.312, 20.24], [3.294, 4.363, 20.347], [3.268, 7.795, 20.269], [6.096, 2.55, 23.519], [9.87, 9.549, 22.133], [4.4, 0.665, 18.357], [3.145, 7.808, 11.333], [7.251, 2.62, 19.838], [4.949, 0.802, 23.941], [7.342, 6.058, 21.941], [6.095, 9.55, 23.522], [6.873, 8.083, 16.371], [6.038, 7.853, 20.006], [9.712, 0.626, 18.479], [0.846, 6.05, 23.515], [2.011, 2.74, 19.714], [1.92, 9.54, 19.791], [0.79, 1.05, 19.627], [3.508, 7.8, 22.41], [6.09, 6.051, 23.522], [0.814, 4.254, 20.052], [3.009, 1.028, 16.981], [8.755, 7.802, 22.423], [0.577, 9.508, 18.064], [7.341, 9.552, 21.937], [7.253, 6.032, 19.83], [4.625, 6.052, 22.122], [10.203, 4.304, 23.943], [6.006, 0.932, 19.755], [2.144, 7.803, 23.888], [8.238, 2.0, 18.029], [9.871, 6.054, 22.129], [1.826, 5.959, 19.854], [7.045, 9.636, 19.825], [3.256, 0.736, 20.162], [3.511, 4.301, 22.407], [2.433, 5.813, 15.606], [6.311, 3.413, 18.025], [2.098, 2.553, 21.924], [5.737, 9.511, 18.066], [2.144, 4.297, 23.881], [4.548, 7.67, 18.631], [3.513, 0.8, 22.407], [8.759, 4.302, 22.422], [10.204, 0.802, 23.941], [9.874, 2.554, 22.129], [0.85, 9.548, 23.514], [3.411, 5.831, 18.524], [8.761, 0.801, 22.419], [2.144, 0.798, 23.878], [8.579, 7.643, 20.258], [9.847, 7.788, 18.547], [2.095, 6.057, 21.928], [10.202, 7.798, 23.946], [7.346, 2.556, 21.935], [1.226, 5.027, 16.752], [6.753, 7.9, 10.759], [1.782, 0.495, 14.422], [9.291, 5.974, 12.807], [5.744, 5.884, 18.424], [3.341, 7.309, 15.272], [8.172, 6.52, 13.618], [8.142, 6.906, 16.369], [1.679, 3.706, 17.661], [4.344, 7.452, 16.561], [1.608, 1.886, 12.14], [2.233, 9.34, 11.289], [5.94, 1.15, 16.792], [0.017, 1.226, 16.682], [1.766, 10.332, 9.834], [2.247, 8.55, 15.517], [0.782, 6.249, 17.991], [4.492, 7.647, 13.895], [4.667, 4.431, 18.985], [3.958, 2.828, 18.63], [9.566, 7.776, 16.375], [10.244, 4.642, 16.104], [6.342, 3.862, 11.435], [6.576, 9.874, 16.157], [3.245, 9.352, 18.305]]}, "structure_after_r2SCAN": {"cell_angstrom": [10.5, 10.5, 29.0], "elements": "O O O O Si O O Si Si Si O O Si O O O O Si Si O O O O O Si Si O Si O O O O O Si Si Si O Si Si Si Si O O O O O O Si O O O O O O O O O O Si Si Si O O Si O O Si O O O Si O O O O O Hf O O Hf O O O O Hf O O O O O O O Hf O Hf O Hf O O Hf O O Hf Hf Hf Hf O Hf Hf O O Hf O O Hf O O O O O O Hf Hf O Hf O O O O O Hf Hf Hf O O Hf O Hf O O Hf O O O V Be O O O V Be V O O O V O O O O O O V O O O O V O", "tags": "1011010000011000100100010110010101111111100011011001010111101110100100012111122221221221111122111222111211122112121221212111211212122222122112221111111111111111111111111", "positions_angstrom": [[4.106, 5.504, 12.13], [8.428, 9.501, 7.201], [1.202, 2.624, 9.421], [2.347, 5.912, 10.07], [6.46, 1.243, 5.724], [6.77, 10.125, 14.574], [7.334, 5.438, 5.441], [0.918, 10.482, 6.238], [5.293, 10.36, 7.969], [8.407, 6.592, 5.9], [3.147, 2.494, 5.807], [2.014, 3.487, 14.227], [6.566, 8.866, 13.478], [2.041, 4.934, 5.778], [6.105, 4.55, 7.691], [6.341, 0.931, 7.317], [5.206, 10.355, 9.615], [0.314, 2.493, 8.051], [7.405, 8.448, 7.896], [3.822, 10.293, 11.948], [0.814, 1.424, 6.961], [8.409, 8.034, 5.069], [5.873, 8.886, 7.508], [4.914, 5.35, 9.754], [0.693, 5.272, 6.645], [6.283, 2.538, 10.728], [10.868, 1.697, 13.993], [3.574, 0.929, 5.853], [9.287, 2.164, 8.444], [5.244, 2.747, 9.486], [3.861, 0.274, 7.328], [5.646, 1.468, 11.757], [2.281, 0.068, 5.34], [0.576, 9.503, 9.035], [2.778, 6.278, 11.59], [10.525, 5.376, 11.823], [9.249, 6.494, 15.158], [0.957, 6.454, 9.424], [9.052, 1.228, 9.758], [8.187, 2.985, 16.952], [5.244, 10.502, 11.23], [7.872, 6.982, 7.392], [10.147, 10.115, 5.29], [5.003, 0.852, 5.054], [7.836, 7.953, 13.501], [0.606, 8.018, 9.66], [0.218, 3.897, 7.31], [1.916, 2.014, 13.508], [1.259, 9.528, 12.548], [9.927, 5.966, 5.874], [1.153, 6.205, 7.873], [6.401, 6.706, 11.429], [7.592, 0.254, 5.064], [6.304, 9.366, 11.892], [3.555, 4.084, 7.818], [7.558, 1.665, 10.201], [1.402, 6.08, 12.432], [0.356, 3.803, 11.797], [0.791, 2.486, 10.997], [6.264, 4.364, 6.059], [5.517, 5.408, 11.251], [9.666, 10.259, 9.357], [10.274, 5.715, 10.237], [4.898, 4.13, 8.732], [9.97, 1.57, 11.043], [6.743, 2.852, 5.61], [3.355, 4.049, 6.192], [8.864, 3.487, 15.619], [0.94, 9.397, 7.442], [4.732, 4.597, 5.504], [8.635, 9.6, 5.592], [7.448, 8.455, 9.501], [5.964, 10.173, 22.153], [2.095, 8.438, 20.004], [9.826, 10.105, 18.497], [9.09, 10.948, 15.768], [10.851, 3.13, 15.31], [8.733, 1.427, 23.912], [3.435, 10.171, 21.947], [2.193, 3.173, 23.535], [8.732, 8.429, 23.924], [7.101, 4.873, 20.316], [8.732, 4.922, 23.919], [6.289, 4.927, 23.961], [2.811, 11.049, 16.195], [6.289, 8.421, 23.964], [5.968, 3.175, 22.148], [9.632, 6.977, 18.096], [9.833, 1.511, 20.298], [9.662, 4.922, 20.244], [4.639, 4.981, 20.374], [4.608, 8.355, 20.305], [7.438, 3.174, 23.541], [11.211, 10.173, 22.156], [5.656, 1.279, 18.342], [3.103, 7.867, 11.454], [8.542, 3.239, 19.85], [6.291, 1.426, 23.964], [8.684, 6.682, 21.964], [7.436, 10.173, 23.545], [8.096, 8.662, 16.363], [7.372, 8.486, 19.995], [10.998, 1.266, 18.504], [2.187, 6.674, 23.537], [3.312, 3.363, 19.754], [3.21, 10.207, 19.82], [2.089, 1.677, 19.666], [4.85, 8.424, 22.432], [7.432, 6.674, 23.545], [2.153, 4.89, 20.174], [4.236, 1.547, 16.965], [10.097, 8.425, 22.446], [1.851, 10.167, 18.109], [8.682, 10.175, 21.96], [8.567, 6.651, 19.85], [5.967, 6.676, 22.145], [11.545, 4.927, 23.966], [7.29, 1.545, 19.758], [3.486, 8.427, 23.911], [9.431, 2.545, 18.004], [11.213, 6.677, 22.152], [3.144, 6.59, 19.897], [8.339, 10.278, 19.826], [4.557, 1.389, 20.195], [4.853, 4.925, 22.429], [3.516, 6.28, 15.719], [7.558, 4.018, 18.058], [3.439, 3.176, 21.947], [7.015, 10.118, 18.04], [3.486, 4.921, 23.904], [5.846, 8.271, 18.648], [4.854, 1.424, 22.43], [10.1, 4.926, 22.444], [11.546, 1.425, 23.964], [11.215, 3.177, 22.152], [2.191, 10.171, 23.536], [4.695, 6.396, 18.523], [10.103, 1.425, 22.441], [3.486, 1.422, 23.9], [9.919, 8.256, 20.286], [11.147, 8.429, 18.572], [3.436, 6.68, 21.951], [11.544, 8.422, 23.968], [8.688, 3.18, 21.958], [2.358, 5.52, 16.877], [6.865, 7.958, 10.76], [2.904, 1.024, 14.331], [9.28, 5.748, 12.703], [7.043, 6.491, 18.46], [4.31, 7.844, 15.448], [8.721, 6.734, 13.648], [9.415, 7.56, 16.4], [2.885, 4.206, 17.77], [5.486, 8.045, 16.594], [2.036, 1.92, 11.89], [2.37, 9.462, 11.43], [7.106, 1.748, 16.774], [1.215, 1.852, 16.682], [1.797, 10.192, 9.886], [3.214, 9.075, 15.761], [1.96, 6.761, 18.09], [5.154, 8.128, 13.944], [5.967, 5.031, 19.003], [5.223, 3.442, 18.622], [10.846, 8.438, 16.416], [11.443, 5.04, 16.18], [6.37, 3.994, 11.466], [7.65, 10.413, 16.091], [4.57, 9.962, 18.415]]}, "run_times": ["melt and quench of 2 cells with the learned potential PET-MAD, 64 runs (169 atoms): 3,076 to 5,686 s each on 4 vCPUs (AMD EPYC, Intel Xeon).", "r²SCAN relaxation, 127 runs (169 atoms): 107 to 1,197 s each on 16 vCPUs (AMD EPYC, Intel Xeon).", "HSE06 single point, 4 runs (169 atoms): 589 to 665 s each on 16 vCPUs (AMD EPYC)."]}